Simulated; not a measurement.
{"formula": "Al4C3", "space_group": "R-3m", "property": "barrier to an ion's migration", "of": {"ion": "Al", "charge": 3, "mechanism": "vacancy", "path": "the easiest that leads in all three directions"}, "method": {"name": "r²SCAN in a supercell, on paths from nudged elastic bands in the learned potential PET-MAD", "program": "The DFT code, with UPET 0.3.1 and ASE 3.30 for the paths"}, "notes": ["The barrier is the least energy, above the lowest form of one isolated vacancy, at which the hops that were found join into one network in three directions. The energy to make the vacancy, its binding to other defects, and zero-point motion are left out.", "The supercell has 112 atoms and repeats every 11.3 Å, with the crystal's lattice held. The vacancy is made by removing Al³⁺, against a uniform background charge, so no polaron goes with it. A real vacancy may take a lower charge than that.", "The potential's own values and the size corrections come from structures that the learned potential PET-MAD relaxed and DFT didn't. The potential was trained on r²SCAN, and has no notion of charge.", "Each energy has its own size correction, for the strain between the defect and its periodic copies, which the potential finds in a cell of 224 atoms. By a sum over point charges, the charge's interaction with its copies makes the barrier too high by about 0.8 eV divided by the static permittivity, which wasn't calculated.", "An element's sites are numbered in the order in which the structure lists them.", "Fixed settings of the search for hops, unless a run says otherwise: BFGS relaxes the defect's forms to 0.015 eV/Å or for 150 steps, whichever comes first. A band starts with 5 to 9 images between its ends, and has springs of 1 eV/Å² and the improved tangent. FIRE moves it to 0.3 eV/Å or for 25 steps, and then, with its top image climbing and looser limits for the others, to 0.04 eV/Å or for 80 steps. A band that passes a resting place is split there. A top image that hasn't settled is then moved on its own, by BFGS. A hop is given up if its ends relax to other places, if over 0.12 eV/Å is left on its top image, or if an atom jumps over 2.2 Å between images. In a larger cell BFGS relaxes each form and saddle to 0.01 eV/Å or for 110 steps, with a saddle kept from moving along its band. Any band still running 120 minutes into the search is stopped, and so is any relaxation at 180 minutes.", "Fixed settings of DFT's correction of a hop: it takes up to 10 quasi-Newton steps, which start from the potential's force constants and move no atom over 0.2 Å. They end once the next is predicted to change the energy by under 0.02 eV, or 0.06 after the last that is allowed, and that change is added. A saddle whose first forces reach 0.15 eV/Å (rms) is also tested by a step off it, if any step is left.", "The remaining notes are on the crystal's structure and ground state.", "The gap in r²SCAN is typically 20 to 30% too narrow, by our tests."], "caution": "Some of these results are doubtful; see the notes after them.", "structure": {"cell": {"a": 3.337, "c": 24.948}, "sites": [["Al", "6c", 0, 0, 0.1301], ["Al", "6c", 0, 0, 0.2935], ["C", "3a", 0, 0, 0], ["C", "6c", 0, 0, 0.2168]], "relaxed_in": "r²SCAN", "starting_structure": "a measured one from the Crystallography Open Database"}, "values": {"barrier_in_all_three_directions_eV": 5.58, "hops_calculated_in_DFT": [{"between": "Al1 and Al1", "length_Å": 2.65, "saddle_above_the_lowest_form_eV": 5.58}], "neighbours_of_the_moving_ion": {"at_the_limiting_saddle": "2 C at 1.85 Å and 4 Al at 2.67 Å", "nearest_other_atom_there": "C at 2.80 Å", "nearest_C_there_had_they_not_moved": "1.58 Å", "nearest_C_when_it_is_on_its_lattice_site": "4 at 1.96 to 2.16 Å"}, "size_correction_in_the_barrier_eV": 0.12, "by_the_learned_potential_alone": {"barrier_in_all_three_directions_eV": 4.66, "energies_along_the_limiting_hop_without_size_correction_eV": [2.58, 2.93, 3.88, 4.54, 4.04, 3.01, 2.58], "limiting_hop_bows_by_Å": 0.0}}, "ground_state": {"method": "r²SCAN", "program": "dft", "energy_above_hull_meV_per_atom": 0, "magnetic_order": "none"}, "notes_on_the_results": {"notes": ["As the potential relaxes it, without DFT, the vacancy is lowest at Al2. It is 2.73 eV higher at Al1.", "The path also needs 2 other kinds of hop, with lower saddles, which this calculation left to the potential.", "On the potential's vacancy and saddle, r²SCAN found forces of 0.28 eV/Å (rms). Relaxing them in r²SCAN moved atoms by up to 0.08 Å. That took 2 steps for the vacancy and 2 steps for the saddle.", "The easiest path, which crosses the crystal in the ab plane, takes 0.75 eV, by a calculation that rests partly on structures which only the potential relaxed.", "The potential's own barrier is rough, as any over 3 eV is, since a potential learns few cells that are so squeezed.", "In the supercell the potential has 1.01 eV for the saddle that limits its own easiest path, and on the same structures, with no atom moved, a second potential, PET-OMat, has 1.07 eV.", "The search follows a limited number of forms and hops, and can miss a lower path. Of 7 candidate hops, 5 were followed to a saddle."]}, "run_times": {"this_property": ["The learned potential PET-MAD, relaxations and nudged elastic bands for a vacancy's hops (111 atoms, at least 5 paths, minima and saddles relaxed again with 223 atoms): 13 min on 16 vCPUs (AMD EPYC).", "The learned potential PET-MAD, finite-difference Hessian to precondition DFT's steps, 2 runs (111 atoms): 2.1 to 3.5 min each on 4 vCPUs (AMD EPYC).", "r²SCAN single point, 7 runs (111 atoms, 1 k-point, charged cell): 12 to 20 s each on 4 vCPUs (AMD EPYC), summing to 1.9 min.", "Together these used 3.9 vCPU-hours."]}}